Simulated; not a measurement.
{"formula": "C17H11N3", "space_group": "P-1", "property": "relaxed structure and formation energy", "method": {"name": "r²SCAN+rVV10", "program": "dft", "known_error": "On molecular and organic crystals with hydrogen in our tests, none with a Hubbard U, it put 14 formation energies 0.1 eV per atom below their measured enthalpies, and made volumes 5% too small, on average. Its competing phases and elements may have used any of our builds. Put on one zero, their energies agreed within 0.13 meV per atom in nine of ten, but about one magnetic run in fifty ended in another state."}, "notes": ["The hull is built from a list of measured and predicted phases of these elements, in the same method. Most of those were relaxed by a learned potential and then loosely by DFT, which in a few left the potential's cell as it was.", "The formation energy leaves out zero-point energy, which matters with so much hydrogen.", "The cohesive energy is relative to free atoms, and not to free molecules.", "An organic compound can lie far above the hull and still keep, since its bonds change only over high barriers.", "The groups are judged by their atoms' distances, and leave out bonds to metals.", "A label such as C1 counts that element's sites, in the structure's order.", "The formation energy is relative to graphite, H₂ molecules and N₂ molecules.", "Our list of phases has no other structure of this formula, so none was compared.", "In a crystal of molecules, the gap in r²SCAN+rVV10 was typically 35 to 45% narrower than by G₀W₀ in our tests."], "structure": {"cell": {"a": 6.953, "b": 8.527, "c": 11.659, "alpha": 78.81, "beta": 75.42, "gamma": 64.58}, "sites": [["C", "2i", 0.0139, 0.2758, 0.253], ["C", "2i", 0.0026, 0.3007, 0.4573], ["C", "2i", 0.1103, 0.292, 0.3394], ["C", "2i", 0.1381, 0.8799, 0.21], ["C", "2i", 0.1732, 0.1538, 0.0711], ["C", "2i", 0.1804, 0.7057, 0.2059], ["C", "2i", 0.1863, 0.9728, 0.1033], ["C", "2i", 0.2032, 0.7019, 0.5104], ["C", "2i", 0.1929, 0.727, 0.7149], ["C", "2i", 0.2557, 0.1676, 0.9415], ["C", "2i", 0.2665, 0.6321, 0.0982], ["C", "2i", 0.2702, 0.3077, 0.8628], ["C", "2i", 0.276, 0.8848, 0.9993], ["C", "2i", 0.2996, 0.7158, 0.597], ["C", "2i", 0.3166, 0.0073, 0.8982], ["C", "2i", 0.3464, 0.278, 0.7432], ["C", "2i", 0.408, 0.1123, 0.7096], ["H", "2i", 0.0794, 0.3111, 0.5243], ["H", "2i", 0.0689, 0.9393, 0.293], ["H", "2i", 0.1436, 0.6261, 0.2856], ["H", "2i", 0.2218, 0.4342, 0.8929], ["H", "2i", 0.2713, 0.2923, 0.3125], ["H", "2i", 0.2882, 0.6924, 0.4188], ["H", "2i", 0.2683, 0.7364, 0.7827], ["H", "2i", 0.2963, 0.4971, 0.0948], ["H", "2i", 0.3584, 0.3827, 0.6762], ["H", "2i", 0.4604, 0.7169, 0.5729], ["H", "2i", 0.4728, 0.0874, 0.6167], ["N", "2i", 0.1145, 0.28, 0.1333], ["N", "2i", 0.3157, 0.7196, 0.9942], ["N", "2i", 0.3947, 0.9756, 0.7851]], "relaxed_in": "r²SCAN+rVV10", "before_relaxation": {"source": "a measured one from the Crystallography Open Database", "space_group": "P-1", "cell": {"a": 7.195, "b": 8.586, "c": 11.876, "alpha": 80.63, "beta": 74.78, "gamma": 66.46}, "sites": [["C", "2i", 0.0048, 0.2772, 0.2513], ["C", "2i", 0.0047, 0.2899, 0.4516], ["C", "2i", 0.104, 0.2853, 0.335], ["C", "2i", 0.1347, 0.886, 0.2046], ["C", "2i", 0.1686, 0.1567, 0.0708], ["C", "2i", 0.1782, 0.7148, 0.1987], ["C", "2i", 0.1856, 0.9756, 0.1012], ["C", "2i", 0.1937, 0.7109, 0.5148], ["C", "2i", 0.1951, 0.7217, 0.7145], ["C", "2i", 0.2534, 0.1661, 0.9432], ["C", "2i", 0.2673, 0.6404, 0.0935], ["C", "2i", 0.2688, 0.3018, 0.8668], ["C", "2i", 0.2774, 0.8874, 0.9993], ["C", "2i", 0.2916, 0.7159, 0.5979], ["C", "2i", 0.3186, 0.0075, 0.9004], ["C", "2i", 0.3502, 0.2689, 0.7504], ["C", "2i", 0.4125, 0.1058, 0.7161], ["H", "2i", 0.0717, 0.2935, 0.5078], ["H", "2i", 0.0739, 0.9384, 0.275], ["H", "2i", 0.147, 0.6498, 0.2662], ["H", "2i", 0.2265, 0.4099, 0.8924], ["H", "2i", 0.2369, 0.2877, 0.3124], ["H", "2i", 0.2605, 0.7079, 0.4362], ["H", "2i", 0.2637, 0.7247, 0.7699], ["H", "2i", 0.2936, 0.5253, 0.0929], ["H", "2i", 0.3631, 0.3562, 0.6951], ["H", "2i", 0.4257, 0.7155, 0.5751], ["H", "2i", 0.4674, 0.0878, 0.6371], ["N", "2i", 0.1, 0.2848, 0.1315], ["N", "2i", 0.3187, 0.7234, 0.9917], ["N", "2i", 0.3994, 0.9717, 0.7888]]}}, "values": {"formation_energy_eV_per_atom": 0.071, "energy_above_hull_meV_per_atom": 233, "cohesive_energy_eV_per_atom": 5.45, "band_gap_eV": 2.12, "gap_is_direct": false, "least_direct_gap_eV": 2.18, "density_g_per_cm3": 1.42, "volume_Å3_per_atom": 9.7, "magnetic_order": "none", "covalent_groups_of_non_metals_per_formula_unit": {"C17H11N3": 1}, "dimensions_of_bonding": 0, "is_polar": false, "nearest_neighbours_Å": {"C–H": 1.08, "C–N": 1.28, "C–C": 1.38}, "neighbours": {"C1, C5, C13 and C15": "1 N at 1.28 to 1.40 Å and 2 C at 1.40 to 1.48 Å", "C2, C3, C4, C6, C8, C9, C12, C14 and C16": "1 H at 1.08 to 1.09 Å and 2 C at 1.38 to 1.40 Å (C–C–C 116 to 121°)", "C7 and C10": "3 C at 1.38 to 1.48 Å", "C11 and C17": "1 H at 1.08 to 1.09 Å, 1 N at 1.34 Å and 1 C at 1.39 Å (N–C–C 124°)", "H1, H2, H3, H4, H5, H6, H7, H8, H9, H10 and H11": "1 C at 1.08 to 1.09 Å", "N1, N2 and N3": "2 C at 1.28 to 1.40 Å (115 to 123° apart)"}, "lowest_mixture_of_other_formulas": [{"formula": "C", "share_of_atoms": 0.532}, {"formula": "NH3", "space_group": "P2_13", "share_of_atoms": 0.387, "formation_energy_eV_per_atom": -0.365, "structure_is_from": "the Materials Project"}, {"formula": "CH4", "space_group": "I-43m", "share_of_atoms": 0.081, "formation_energy_eV_per_atom": -0.258, "structure_is_from": "the Materials Project"}], "energy_above_that_mixture_meV_per_atom": 233}, "measured": ["Measured at 298 K: a = 7.195 Å, b = 8.586 Å, c = 11.876 Å, α = 80.63°, β = 74.78° and γ = 66.46° (Cang et al., Acta Crystallographica E, 2008; COD 2218723). The relaxed volume is 7.2% smaller. In the measured cell, the relaxed fractional coordinates put every atom but H within 0.12 Å of its measured place, and every H within 0.30 Å. A measured place of H is often rough, above all where it was found with X-rays, which hardly see H and put it too near the atom that it is bonded to."], "notes_on_the_results": {"notes": ["DFT reaches this structure both by itself and after a learned potential has taken the relaxation's first steps. No distortion of lower symmetry was looked for, except any that an order of spins or orbitals brings, so the crystal may be unstable against one.", "Its volume ends 7% smaller than in the measured structure from which it began. The calculation leaves out thermal and zero-point expansion.", "The strongest bonds, judged by their lengths, form separate C₁₇H₁₁N₃ groups, and the shortest contact between those is H–H at 2.29 Å. Between atoms other than H it is C–N at 3.28 Å.", "No moments survive from a start with parallel spins.", "The band gap is indirect, from the zone-boundary point k = (0.5, 0.5, 0.5) to the zone-boundary point k = (0, 0.5, 0.5). The least direct gap lies at a point near k = (0.07, 0.5, 0.46). Here k is in the reciprocal axes of the conventional cell."]}, "run_times": {"relaxation_and_ground_state": ["The learned potential PET-MAD, first guess at the structure, which DFT may not use (62 atoms): 40 s on 4 vCPUs (AMD EPYC).", "r²SCAN+rVV10 single point, 2 runs (62 atoms, 18 k-points, spin-polarised): 17 s each on 16 vCPUs (Intel Xeon).", "r²SCAN+rVV10 relaxation, 5 runs (62 atoms): from 12 s (12 k-points, 12 steps) to 40 s (18 k-points, 15 steps) on 16 vCPUs, summing to 1.9 min.", "r²SCAN+rVV10 single point with band energies, 3 runs (62 atoms, 18 k-points): from 7 s (bands at 14 k-points) to 17 s (bands at 15 k-points) on 16 vCPUs, summing to 36 s.", "Together these used 52 vCPU-minutes."]}}